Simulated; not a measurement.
{"formula": "Cu3O4", "space_group": "P2_1/c", "property": "relaxed structure and formation energy", "method": {"name": "r²SCAN", "program": "dft", "known_error": "On oxides and halides in our tests, it missed measured formation enthalpies by 0.07 eV per atom and volumes by 1% on average. Its competing phases and elements may have used one too. Put on one zero, their energies agreed within 0.13 meV per atom in nine of ten, but about one magnetic run in fifty ended in another state."}, "notes": ["A learned potential took the relaxation's first steps, and DFT finished it. No distortion of lower symmetry was looked for, except any that an order of spins or orbitals brings, so the crystal may be unstable against one.", "The hull is built from a list of measured and predicted phases of these elements, in the same method. Most of those were relaxed by a learned potential and then loosely by DFT, which in a few left the potential's cell as it was.", "In our tests the cohesive energies of 22 transition metals missed by 0.4 eV per atom on average, and a compound carries its elements' errors in proportion.", "The states at the Fermi level are averaged over about 0.1 eV.", "A label such as Cu1 counts that element's sites, in the structure's order.", "The formation energy is relative to fcc Cu and O₂ molecules.", "Without a U, r²SCAN can turn an insulating oxide or halide with moments into a metal.", "r²SCAN can give a metal moments that are too large, or that the real one lacks, and can choose the wrong order."], "caution": "Some of these results are doubtful; see the notes after them.", "structure": {"cell": {"a": 3.369, "b": 8.438, "c": 5.153, "beta": 104.47}, "sites": [["Cu", "2a", 0, 0, 0], ["Cu", "4e", 0.302, 0.1418, 0.5516], ["O", "4e", 0.0676, 0.1912, 0.8338], ["O", "4e", 0.4671, 0.0428, 0.2707]], "relaxed_in": "r²SCAN", "before_relaxation": {"source": "a guess, made by putting other elements into another crystal's structure, and relaxing or resizing it with learned potentials", "space_group": "P2_1/c", "cell": {"a": 3.381, "b": 8.43, "c": 5.116, "beta": 103.55}, "sites": [["Cu", "2a", 0, 0, 0], ["Cu", "4e", 0.3048, 0.1408, 0.5522], ["O", "4e", 0.0718, 0.193, 0.8362], ["O", "4e", 0.4633, 0.0416, 0.2693]]}}, "values": {"formation_energy_eV_per_atom": -0.668, "energy_above_hull_meV_per_atom": 0, "cohesive_energy_eV_per_atom": 3.96, "band_gap_eV": 0.0, "states_at_fermi_level_per_eV_per_atom": 0.35, "unenhanced_sommerfeld_coefficient_mJ_per_K2_per_mol_of_atoms": 0.82, "density_g_per_cm3": 5.96, "volume_Å3_per_atom": 10.13, "magnetic_order": "ferromagnetic", "kind_of_order_is_decided_in_this_method": false, "net_moment_μB_per_formula_unit": 0.77, "dimensions_of_bonding": 3, "is_polar": false, "nearest_neighbours_Å": {"Cu–O": 1.85}, "neighbours": {"Cu1": "6 O (2 at 1.86, 2 at 1.87 and 2 at 2.56 Å) [CuO₄ square]", "Cu2": "5 O (1 at 1.85, 3 at 1.87 and 1 at 2.66 Å) [CuO₄ square, angles 81 to 96°; 2 more O at 2.89 to 2.94 Å]", "O1": "4 Cu (1 at 1.85, 2 at 1.87 and 1 at 2.66 Å)", "O2": "4 Cu (1 at 1.86, 2 at 1.87 and 1 at 2.56 Å)"}, "shortest_distances_of_other_pairs_Å": {"Cu–Cu": 2.85}, "lowest_mixture_of_other_formulas": [{"formula": "CuO", "space_group": "C2/c", "share_of_atoms": 0.857, "formation_energy_eV_per_atom": -0.771, "structure_is_from": "the Materials Project"}, {"formula": "O2", "space_group": "C2/m", "share_of_atoms": 0.143, "formation_energy_eV_per_atom": -0.028, "structure_is_from": "the Materials Project"}], "energy_above_that_mixture_meV_per_atom": -4}, "notes_on_the_results": {"notes": ["Learned potentials relaxed some other structures of this formula and put them higher, and DFT didn't calculate them. The nearest are in space groups Ibam and Fm-3m, and are estimated to lie about 75 and 165 meV per atom higher.", "The relaxed crystal is itself among the listed phases, one built by analogy with a form of Ag₃O₄.", "The magnetic order is undecided, since the lowest states are too close to rank with confidence."]}, "run_times": {"relaxation_and_ground_state": ["The learned potential PET-MAD, first guess at the structure, which DFT may not use (14 atoms): 13 s on 4 vCPUs (AMD EPYC).", "r²SCAN single point, 2 runs (14 atoms): 12 s (210 k-points, light settings) and 17 s (72 k-points, spin-polarised) on 4 vCPUs (AMD EPYC).", "r²SCAN single point, 12 runs (spin-polarised): from 11 s (14 atoms, 210 k-points, light settings) to 35 s (14 atoms, 650 k-points) on 16 vCPUs (AMD EPYC), summing to 3.9 min.", "r²SCAN relaxation, 4 runs (spin-polarised): from 21 s (14 atoms, 264 k-points, 6 steps) to 1.9 min (28 atoms, 312 k-points, 2 steps) on 16 vCPUs (AMD EPYC), summing to 5.4 min.", "r²SCAN single point (14 atoms, 210 k-points, spin-polarised, light settings): 35 s on 16 vCPUs (AMD EPYC).", "r²SCAN single point with band energies (14 atoms, 624 k-points, bands at 480 k-points, spin-polarised): 48 s on 16 vCPUs (AMD EPYC).", "Together these used 2.9 vCPU-hours."]}}